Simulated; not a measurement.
{"formula": "Ti3GaC", "space_group": "Pmmn", "property": "relaxed structure and formation energy", "method": {"name": "r²SCAN", "program": "dft", "known_error": "On alloys and other crystals with few anions or none in our tests, it missed measured formation enthalpies by 0.05 eV per atom and volumes by 1.5% on average. Its competing phases and elements may have used any of our builds. Put on one zero, their energies agreed within 0.13 meV per atom in nine of ten, but about one magnetic run in fifty ended in another state."}, "notes": ["A learned potential took the relaxation's first steps, and DFT finished it. No distortion of lower symmetry was looked for, except any that an order of spins or orbitals brings, so the crystal may be unstable against one.", "The hull is built from a list of measured and predicted phases of these elements, in the same method. Most of those were relaxed by a learned potential and then loosely by DFT, which in a few left the potential's cell as it was.", "In our tests the cohesive energies of 22 transition metals missed by 0.4 eV per atom on average, and a compound carries its elements' errors in proportion.", "The states at the Fermi level are averaged over about 0.1 eV.", "A label such as Ti1 counts that element's sites, in the structure's order.", "The formation energy is relative to ω-Ti (lower in r²SCAN than its usual form), α-Ga and graphite.", "r²SCAN can give a metal moments that are too large, or that the real one lacks, and can choose the wrong order."], "caution": "Some of these results are doubtful; see the notes after them.", "structure": {"origin_choice": 2, "cell": {"a": 3.082, "b": 4.291, "c": 10.64}, "sites": [["Ti", "2a", 0.25, 0.25, 0.0574], ["Ti", "2a", 0.25, 0.25, 0.7824], ["Ti", "2b", 0.25, 0.75, 0.4719], ["Ga", "2a", 0.25, 0.25, 0.3137], ["C", "2b", 0.25, 0.75, 0.0779]], "relaxed_in": "r²SCAN", "before_relaxation": {"source": "a calculated one from the Alexandria database", "space_group": "Pmmn", "origin_choice": 2, "cell": {"a": 3.072, "b": 4.317, "c": 10.718}, "sites": [["Ti", "2a", 0.25, 0.25, 0.0572], ["Ti", "2a", 0.25, 0.25, 0.7839], ["Ti", "2b", 0.25, 0.75, 0.4701], ["Ga", "2a", 0.25, 0.25, 0.313], ["C", "2b", 0.25, 0.75, 0.0781]]}}, "values": {"formation_energy_eV_per_atom": -0.669, "energy_above_hull_meV_per_atom": 89, "cohesive_energy_eV_per_atom": 5.57, "band_gap_eV": 0.0, "states_at_fermi_level_per_eV_per_atom": 0.48, "unenhanced_sommerfeld_coefficient_mJ_per_K2_per_mol_of_atoms": 1.13, "density_g_per_cm3": 5.32, "volume_Å3_per_atom": 14.07, "magnetic_order": "antiferromagnetic", "kind_of_order_is_decided_in_this_method": true, "net_moment_μB_per_formula_unit": 0.0, "dimensions_of_bonding": 3, "is_polar": false, "nearest_neighbours_Å": {"Ti–C": 2.11, "Ti–Ti": 2.71, "Ti–Ga": 2.73}, "neighbours": {"Ti1": "4 C (2 at 2.11 and 2 at 2.16 Å), 1 Ga at 2.73 Å and 11 Ti at 2.91 to 3.14 Å", "Ti2": "2 C at 2.14 Å (92° apart), 4 Ga at 2.83 Å and 9 Ti at 2.93 to 3.14 Å", "Ti3": "8 Ti (4 at 2.71, 2 at 3.08 and 2 at 3.11 Å) and 4 Ga (2 at 2.73 and 2 at 2.75 Å) [anticuboctahedron]", "Ga": "9 Ti (3 at 2.73, 2 at 2.75 and 4 at 2.83 Å) and 2 Ga at 3.08 Å", "C": "6 Ti (2 at 2.11, 2 at 2.14 and 2 at 2.16 Å) [CTi₆ octahedron, angles 86 to 94°]"}, "lowest_mixture_of_other_formulas": [{"formula": "Ti5Ga3", "space_group": "I4/mcm", "share_of_atoms": 0.457, "formation_energy_eV_per_atom": -0.507, "structure_is_from": "the Materials Project"}, {"formula": "Ti3C2", "space_group": "Fddd", "share_of_atoms": 0.429, "formation_energy_eV_per_atom": -0.903, "structure_is_from": "Alexandria"}, {"formula": "Ti2GaC", "space_group": "P6_3/mmc", "share_of_atoms": 0.114, "formation_energy_eV_per_atom": -0.852, "structure_is_from": "the Materials Project"}], "energy_above_that_mixture_meV_per_atom": 48}, "notes_on_the_results": {"notes": ["Through its 4 C, Ti1 shares edges with 5 Ti, and corners with 10 Ti (Ti–C–Ti 94 to 179°). Through its 2 C, Ti2 shares an edge with 1 Ti, and corners with 8 Ti (Ti–C–Ti 92 to 179°). That count leaves out Ga.", "The crystal lies 89 meV per atom above another structure of this formula, one from OQMD in space group Cmcm. That structure has a formation energy of −0.757 eV per atom and 14.1 Å³ per atom, and is listed with 10 atoms in its primitive cell. On its own mesh of k-points, that structure's gap is zero in r²SCAN.", "In its magnetic order, a distortion shifts atoms by up to 0.03 Å, which is averaged out in the structure that is given."]}, "run_times": {"relaxation_and_ground_state": ["The learned potential PET-MAD, first guess at the structure, which DFT may not use (10 atoms): 11 s on 4 vCPUs (AMD EPYC).", "r²SCAN single point, 5 runs (10 atoms): from 11 s (240 k-points, light settings) to 22 s (288 k-points, spin-polarised, light settings) on 4 vCPUs (Intel Xeon), summing to 96 s.", "r²SCAN single point, 7 runs (spin-polarised): from 10 s (10 atoms, 640 k-points) to 34 s (20 atoms, 324 k-points) on 16 vCPUs, summing to 2.5 min.", "r²SCAN relaxation, 3 runs (spin-polarised): from 32 s (10 atoms, 288 k-points, 6 steps) to 41 s (20 atoms, 140 k-points, 6 steps) on 16 vCPUs (Intel Xeon), summing to 1.9 min.", "r²SCAN single point (10 atoms, 240 k-points, spin-polarised, light settings): 2.8 min on 4 vCPUs (Intel Xeon).", "r²SCAN single point (20 atoms, 112 k-points, spin-polarised, light settings): 34 s on 16 vCPUs (Intel Xeon).", "r²SCAN single point with band energies (20 atoms, 324 k-points, bands at 253 k-points, spin-polarised): 79 s on 16 vCPUs (Intel Xeon).", "Together these used 2.0 vCPU-hours."]}}